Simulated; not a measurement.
{"formula": "HfNb2Si2", "space_group": "P4/mbm", "property": "vacancy", "of": {"defect": "Nb vacancy", "charge": 0}, "method": {"name": "r²SCAN supercell, relaxed in a fixed cell", "program": "dft", "known_error": "In 25 pure metals the vacancy's energy was 0.3 eV from the measured one on average and up to 1.1 eV off; no alloy or metallic compound was checked, and of magnetic compounds only two oxides, whose O vacancies were 0.3 and 0.9 eV too high."}, "notes": ["It is in a supercell of 60 atoms that repeats every 9.7 Å.", "In the compound the chemical potential of Nb is at most its element's, and wherever it is lower, the vacancy costs less by as much.", "The values leave out spin–orbit coupling."], "structure": {"cell": {"a": 6.849, "c": 3.497}, "sites": [["Hf", "2a", 0, 0, 0], ["Nb", "4h", 0.1712, 0.6712, 0.5], ["Si", "4g", 0.3753, 0.8753, 0]], "relaxed_in": "r²SCAN", "starting_structure": "a calculated one from the Open Quantum Materials Database"}, "values": {"formation_energy_with_its_atom_put_in_its_element_eV": 3.42, "the_same_with_no_atom_moved_eV": 3.77, "element_as": "bcc Nb (space group Im-3m)", "change_of_net_moment_muB": 0.0}, "ground_state": {"method": "r²SCAN", "program": "dft", "energy_above_hull_meV_per_atom": 10, "magnetic_order": "none"}, "notes_on_the_results": {"notes": ["Relaxing moves the nearest atoms: 6 Si by 0.10 Å inwards on average; 4 Hf by 0.03 Å inwards.", "A learned potential (PET-OMat) gave DFT its first guess, and found no other low minimum by pushing the atoms around this vacancy."]}, "run_times": {"this_property": ["The learned potential PET-OMat, relaxations of a supercell with a vacancy (59 atoms, 1 defect position): 30 s on 16 vCPUs (AMD EPYC).", "r²SCAN relaxation in a fixed cell, 2 runs (3×3×3 k-mesh, 4 steps): 31 s (60 atoms) and 48 s (59 atoms) on 16 vCPUs (AMD EPYC).", "r²SCAN single point, 4 runs (59 atoms): from 28 s (3×3×3 k-mesh) to 1.7 min (150 k-points) on 16 vCPUs (AMD EPYC), summing to 4.0 min.", "r²SCAN single point, 2 runs (10 atoms): 8 s (162 k-points) and 21 s (900 k-points) on 4 vCPUs (AMD EPYC).", "Together these used 94 vCPU-minutes.", "Its runs, timed or not, include those on the perfect crystal, but not any shared ones behind its element's energy."]}}